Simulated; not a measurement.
{"formula": "NiTi2O5", "space_group": "Cmcm", "property": "orbital make-up of the electronic states", "method": {"name": "r²SCAN+U (U = 2.4 eV on Ni and 1.4 eV on Ti), with Löwdin's projections of the states", "program": "our DFT code", "known_error": "In our tests on eleven compounds of Cr to Ni, VASP's U, which acts on other orbitals than our DFT code's, gave the d states 1 to 9 points more of the valence edge, in one made the lowest empty state another band's, and moved the d states' centre up by up to 0.4 eV and the anion's p down by up to 0.6 in the five where those were compared, while another choice of orbitals often changes a share by 10 to 60% of itself."}, "notes": ["Our DFT code projects the states on free atoms' orbitals, made orthogonal by Löwdin's method, and our own script averages over energy, so counts and shares are approximate.", "A shell's centre is the mean energy of the middle 80% of its filled states, over all its element's atoms, and its marks are the means around their 10% and 90% points. Its count includes its share of the bonds, so a formally empty shell has one too.", "What a shell has below the lowest energy that is counted, as in the 2s bands of N, O and F, is left out, so its count can be short.", "Energies are from the valence-band top, and states are counted down to −12 eV. A shell may have gaps between its marks, so its centre is a mean and needn't be a level. Weight in a distant band can pull a mark far out, and the centre too.", "The U lowers the filled states of the shell that it acts on and raises the empty ones, so these figures depend on its size.", "The shares of the highest filled and the lowest empty state are means over any states that are degenerate with them. Those within 0.3 eV can differ, since a flatter band nearby can outweigh that state.", "The rest of the states lies in shells that aren't named, such as most elements' outer s, or in no orbital, as between the atoms. Most metals' empty p shells aren't projected on, so their neighbours' counts and shares take in part of that weight.", "The remaining notes are on the crystal's structure and ground state.", "In our tests on oxides of divalent Mn or Ni, the gap in r²SCAN with a U was mostly too narrow, by up to 1.8 eV.", "r²SCAN+U can choose the wrong magnetic order, or give one to a crystal that really has none."], "structure": {"cell": {"a": 3.789, "b": 9.612, "c": 9.963}, "sites": [["Ni", "4c", 0, 0.1941, 0.25], ["Ti", "8f", 0, 0.1354, 0.5678], ["O", "4c", 0, 0.7758, 0.25], ["O", "8f", 0, 0.0468, 0.1128], ["O", "8f", 0, 0.3153, 0.0624]], "relaxed_in": "r²SCAN+U (U = 2.4 eV on Ni and 1.4 eV on Ti)", "starting_structure": "a calculated one from the Open Quantum Materials Database"}, "values": {"filled_shells": {"Ni 3d": {"electrons_per_atom": 8.2, "centre_eV": -2.72, "lower_mark_eV": -5.3, "upper_mark_eV": -0.8}, "Ti 3d": {"electrons_per_atom": 1.9, "centre_eV": -3.84, "lower_mark_eV": -5.4, "upper_mark_eV": -1.6}, "O 2p": {"electrons_per_atom": 5.0, "centre_eV": -3.16, "lower_mark_eV": -5.2, "upper_mark_eV": -1.1}}, "shares_within_0.3_eV_of_the_valence_band_top_percent": {"O 2p": 48, "Ni 3d": 45, "Ti 3d": 5, "the rest": 1}, "shares_within_0.3_eV_of_the_conduction_band_bottom_percent": {"Ti 3d": 93, "O 2p": 5, "Ni 3d": 1, "the rest": 1}, "shares_of_the_highest_filled_state_percent": {"O 2p": 49, "Ni 3d": 46, "Ti 3d": 3, "the rest": 1}, "shares_of_the_lowest_empty_state_percent": {"Ti 3d": 95, "O 2p": 4, "the rest": 1}}, "ground_state": {"method": "r²SCAN+U", "program": "our DFT code", "energy_above_hull_meV_per_atom": 34, "magnetic_order": "antiferromagnetic"}, "run_times": {"this_property": ["Our DFT code, r²SCAN+U single point with density of states (16 atoms, 147 k-points, 1,536-point k-mesh for the density of states, spin-polarised): 1.9 min on 16 vCPUs (AMD EPYC)."]}}